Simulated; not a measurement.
{"formula": "Ac3ZnGe", "space_group": "C2/m", "property": "magnetic ground state among collinear orders", "method": {"name": "r²SCAN", "program": "dft", "known_error": "On metals with no moment on V to Ni or in an f shell in our tests, it told rightly whether a magnet has a net moment or is an antiferromagnet in 4 of 7, gave moments to 7 of 18 that have no magnetic order, and made weak magnets' moments several times too large."}, "notes": ["The moments are spins alone, and a site's is that within a sphere whose radius is about 0.4 of its atom's shortest bond.", "A label such as Ac1 counts that element's sites, in the structure's order.", "The values with spin–orbit coupling rest on a further run, with no atom moved and the spins started along c. All the others leave it out.", "r²SCAN can give a metal moments that are too large, or that the real one lacks, and can choose the wrong order."], "caution": "Some of these results are doubtful; see the notes after them.", "structure": {"cell": {"a": 16.89, "b": 4.393, "c": 9.183, "beta": 91.42}, "sites": [["Ac", "4i", 0.0453, 0, 0.1731], ["Ac", "4i", 0.2424, 0, 0.8225], ["Ac", "4i", 0.3979, 0, 0.4251], ["Zn", "4i", 0.2135, 0, 0.4366], ["Ge", "4i", 0.3894, 0, 0.0674]], "relaxed_in": "r²SCAN", "starting_structure": "a calculated one from the Alexandria database"}, "values": {"magnetic_order": "ferromagnetic", "kind_of_order_is_decided_in_this_method": true, "net_moment_μB_per_formula_unit": 0.65, "magnetisation_T": 0.045, "site_moments_μB": {"Ac1": 0.11, "Ac3": 0.05, "Zn": -0.04}, "spin_polarisation_at_fermi_level_percent": -6, "with_spin_orbit": {"net_spin_moment_μB_per_formula_unit": 0.73}, "without_it_on_the_same_k_points": {"net_spin_moment_μB_per_formula_unit": 0.67}, "list_of_orders": [{"order": "parallel spins", "energy_meV_per_magnetic_atom": -56}, {"order": "no moments", "energy_meV_per_magnetic_atom": 0}]}, "ground_state": {"method": "r²SCAN", "program": "dft", "energy_above_hull_meV_per_atom": 83}, "notes_on_the_results": {"notes": ["By their coarse meshes of k-points, the list's energies can be several meV off.", "The polarisation is averaged over about 0.1 eV, and is negative since it favours the minority spin.", "The crystal's relaxation began in space group P-1 with 10 atoms in the primitive cell, and ended within 0.03 Å of the higher symmetry of space group C2/m.", "This is the lowest state found from eight collinear starts. The list's distances and energies, per magnetic atom, are from rougher runs with fewer k-points, on the structure relaxed from parallel spins. With the two compared states relaxed and with the full k-points, the best other state lies 61 meV per magnetic atom higher. Most of the moment lies outside the spheres of the atoms that count as magnetic, so these energies aren't couplings between those atoms' spins. The atoms that count as magnetic here are 1/3 of the Ac."]}}